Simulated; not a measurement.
{"formula": "Fe3Ga4", "space_group": "C2/m", "property": "lattice thermal conductivity", "of": {"temperature_K": 600}, "method": {"name": "the phonons' Boltzmann equation with three-phonon, four-phonon and isotope scattering but none by electrons or spins, and wave-like tunnelling between branches, on forces from r²SCAN", "program": "The DFT code, phono3py 4.13 and FourPhonon 1.3, with our own scripts for the force constants", "known_error": "In our test on six metals, against the lattice's part in published calculations that have the electrons' scattering, three came within 15% and three were about 2 to 4 times too high, and four carbides and nitrides that we checked for their high values were 4 to 9 times too high."}, "notes": ["The conductivity is a mean over directions, for the perfect lattice as it is at 0 K, whether or not that survives to this temperature.", "The force constants were fitted to the forces in 36 randomly displaced supercells, without the long-range forces of Born charges, which need a gap.", "The forces are those of the antiferromagnetic state that was calculated, at 0 K. Heat that the spins carry is left out, and so is their scattering of phonons. That scattering would lower the lattice's part, above all where the spins are disordered.", "In r²SCAN the crystal has no gap, or one of under 0.1 eV. Heat that electrons carry, which is most of a good metal's, is left out, and so is their scattering of phonons. In our test, InAs, InSb and black phosphorus, whose calculated gaps are under 0.1 eV, came within 13% of their measured conductivities. Cu, TiC and θ-TaN came within 15% of the lattice's part in published calculations that have that scattering, but W was 4 times as high. Al was about 2 to 3.5 times as high as published even without it. TiN, HfN, TaC and NbC, which were checked for their high values, were 4 to 9 times as high as published lattice parts.", "The strongest bonds set the cubic forces' share, which says little of a loosely held atom.", "The carriers' medians are weighted by the heat that each mode carries, and that of the free path needn't be the product of the other two. These medians follow whichever modes still carry the heat, so more scattering can raise them.", "Branches are counted from the lowest at each wavevector.", "The phonons' mesh has 350 wavevectors, and a listed mode's share of the heat is that of all its equivalent wavevectors together. The modes nearest Γ also stand for the longer waves that the mesh misses, so their shares, and those of the lowest frequencies, depend on the mesh.", "Tunnelling between branches is in the conductivity, and is left out of the shares of the heat and of the medians.", "The grains' walls are taken to scatter every phonon. The values by axis within one grain have the bulk crystal's tunnelling.", "An element's sites are numbered in the order in which the structure lists them.", "The heat capacity and the diffusivity too are the vibrations' alone.", "The supercells' electrons are smeared by 0.2 eV, which weakens any anomaly that comes from the Fermi surface.", "Wavevectors q are in the reciprocal axes of the conventional cell.", "The remaining notes are on the crystal's structure and ground state.", "r²SCAN can give a metal moments that are too large, or that the real one lacks, and can choose the wrong order."], "caution": "Some of these results are doubtful; see the notes after them.", "structure": {"cell": {"a": 10.076, "b": 7.623, "c": 7.807, "beta": 106.39}, "sites": [["Fe", "2a", 0, 0, 0], ["Fe", "4i", 0.2213, 0, 0.6398], ["Fe", "4i", 0.4914, 0, 0.3056], ["Fe", "8j", 0.136, 0.2018, 0.8474], ["Ga", "4i", 0.0406, 0, 0.3477], ["Ga", "4i", 0.2665, 0, 0.081], ["Ga", "8j", 0.1086, 0.2965, 0.1513], ["Ga", "8j", 0.1467, 0.3159, 0.5466]], "relaxed_in": "r²SCAN", "starting_structure": "a measured one from the Crystallography Open Database"}, "values": {"conductivity_W_per_m_K": 1.3, "conductivity_by_axis_W_per_m_K": {"a": 1.4, "b": 1.2, "c": 1.4}, "isotopically_pure_conductivity_W_per_m_K": 1.3, "conductivity_in_100_nm_grains_W_per_m_K": 1.2, "conductivity_by_axis_within_one_100_nm_grain_W_per_m_K": {"a": 1.2, "b": 1.1, "c": 1.3}, "frequency_below_which_heat_is_carried_in_100_nm_grains_cm-1": {"50%": 53, "90%": 180}, "percent_of_heat_by_the_lowest_three_branches_in_100_nm_grains": 58, "lattice_thermal_diffusivity_mm2_per_s": 0.45, "isochoric_heat_capacity_MJ_per_m3_K": 2.97, "heat_carriers": {"median_free_path_nm": 10, "median_speed_km_per_s": 2.5, "median_lifetime_ps": 3.5, "percent_of_heat_capacity_that_carries_half_the_heat": 0.38}, "frequency_below_which_heat_is_carried_cm-1": {"50%": 45, "90%": 168}, "percent_of_heat_by_frequency_cm-1": {"0 to 25": 10, "25 to 50": 43, "50 to 75": 17, "75 to 100": 6, "100 to 125": 6, "125 to 150": 5, "150 to 175": 4, "175 to 200": 2, "200 to 225": 2, "over 225": 4}, "percent_of_heat_by_branch": {"1": 22, "2": 23, "3": 19, "4": 5, "5": 2, "6": 1, "7 to 63": 29}, "modes_that_carry_the_most_heat": [{"branch": 3, "at": "q = (1/5, 0, 0)", "equivalent_wavevectors": 2, "frequency_cm-1": 35, "speed_km_per_s": 4.9, "lifetime_ps": 13, "percent_of_heat": 5.3}, {"branch": 3, "at": "q = (0, 0, 1/5)", "equivalent_wavevectors": 2, "frequency_cm-1": 43, "speed_km_per_s": 4.6, "lifetime_ps": 7.8, "percent_of_heat": 3.8}, {"branch": 3, "at": "q = (0, 1/7, 0)", "equivalent_wavevectors": 2, "frequency_cm-1": 31, "speed_km_per_s": 4.8, "lifetime_ps": 9.9, "percent_of_heat": 3.5}, {"branch": 2, "at": "q = (1/5, 0, 0)", "equivalent_wavevectors": 2, "frequency_cm-1": 22, "speed_km_per_s": 3.3, "lifetime_ps": 16, "percent_of_heat": 3.0}, {"branch": 1, "at": "q = (0, 0, 1/5)", "equivalent_wavevectors": 2, "frequency_cm-1": 29, "speed_km_per_s": 3.3, "lifetime_ps": 10, "percent_of_heat": 2.5}, {"branch": 2, "at": "q = (1/5, 1/7, 0)", "equivalent_wavevectors": 4, "frequency_cm-1": 30, "speed_km_per_s": 3.1, "lifetime_ps": 8.6, "percent_of_heat": 2.4}, {"branch": 1, "at": "q = (0, 1/7, 1/5)", "equivalent_wavevectors": 4, "frequency_cm-1": 29, "speed_km_per_s": 2.7, "lifetime_ps": 9.3, "percent_of_heat": 2.3}, {"branch": 3, "at": "q = (1/5, 0, −1/5)", "equivalent_wavevectors": 2, "frequency_cm-1": 50, "speed_km_per_s": 4.8, "lifetime_ps": 4.7, "percent_of_heat": 2.3}], "heat_capacity_weighted_anharmonic_linewidth_percent_of_frequency": 4.7, "cubic_forces_at_classical_thermal_displacements_percent_of_harmonic": 25, "four_phonon_percent_of_heat_carrying_phonons_scattering": 13, "tunnelling_percent_of_conductivity": 40}, "ground_state": {"method": "r²SCAN", "program": "dft", "energy_above_hull_meV_per_atom": 0, "magnetic_order": "antiferromagnetic"}, "notes_on_the_results": {"notes": ["The conductivity would be 9% higher without four-phonon scattering, and unchanged in the relaxation-time approximation.", "Our own correction for the longest sound waves, which phono3py's mesh samples poorly, gives 11% of the conductivity.", "Tunnelling isn't calculated again for the mean values without four-phonon scattering, with one isotope of each element and in grains, but is held at 0.54 W/(m K).", "By the fitted force constants, the lowest optical mode at Γ is 51 cm⁻¹, with 98% of its kinetic energy on Ga (87% on Ga4); and the lowest mode of the waves that double the cell, at q = (1/2, 1/2, 0), is 50 cm⁻¹, with 81% of its kinetic energy on Ga (36% on Ga4 and 19% on Ga2) and 19% on Fe.", "At 600 K its phonons are strongly damped. Heat then also shifts their frequencies, which is left out, and can change the value by a third or more.", "A separate calculation of its harmonic spectrum, by frozen waves, found no imaginary mode at its own wavevectors."]}, "run_times": {"this_property": ["Drawing of randomly displaced supercells: 3 s on 4 vCPUs (Intel Xeon).", "r²SCAN single point, 22 runs (spin-polarised): from 4.3 min (210 atoms, 8 k-points) to 43 min (210 atoms, 36 k-points) on 32 vCPUs, summing to 4.4 h.", "r²SCAN single point, 18 runs (spin-polarised): from 4.8 min (126 atoms, 16 k-points) to 8.6 min (168 atoms, 12 k-points) on 16 vCPUs (AMD EPYC), summing to 2.0 h.", "phono3py and FourPhonon, phonon Boltzmann transport with three-phonon scattering and randomly sampled four-phonon processes, after a fit of force constants to given forces (21 atoms, 350 three-phonon q-points): 6.4 min on 16 vCPUs (AMD EPYC).", "Together these used 175 vCPU-hours."]}}